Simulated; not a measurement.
{"series": "Films of Sc2Al (space group P6_3/mmc) with diffuse faces", "what_changes": "the face and the current's direction", "about": "These values are gathered from the members' own records, and the series may have further members that aren't given here. A pair of members is compared in the methods that have both. The methods disagree on it if two put it in opposite orders, each by more than any stated margin, and it's otherwise too close to tell if one is within that margin. Signs are counted likewise. A percentage is null where the mean size is within the margin. Agreement between methods doesn't show that they're right.", "quantities": [{"quantity": "the resistivity at 10 nm and 295 K, in µΩ cm", "methods_and_checks": ["Plane-wave PAW DFT, on perfect crystals, each at its functional's own 0 K lattice. Each film or square line is a flawless single crystal at 295 K, with the bulk's bands, and with walls that are assumed to scatter every electron diffusely. Grain boundaries, liners, surface states and confinement are left out, so the narrowest widths only show that model's limit. It's solved in the relaxation-time approximation, in which each state takes the transport time of the nearest patch of the Fermi surface in the bulk's full Boltzmann solution for scattering by phonons. A mean is over 192 evenly spread orientations, as for long grains in series. This model passed its lab check on elemental metals' films. With diffuse faces the main method differed from 16 measured rises in resistivity of thin single-crystal films, of 6 elemental metals and nearly all from one laboratory, by 39% on average (12 too low), where our limit for passing is 50%, and gave about half of the one magnet's. It differed from 12 less certain values by a factor of 1.5 on average. An earlier study of this model missed a stricter limit on more films. Lines are unchecked. No compound has a firm check. The indices count a conventional cell whose a, b and c are 4.89, 4.89 and 6.17 Å. It came out as an ordered magnet in r²SCAN, and is taken as fully ordered there. Its ordering temperature wasn't calculated. Our search can't find a magnetic order that needs a wider cell, or that is lower only once its own lattice has relaxed. In r²SCAN the program warned that its phonons hadn't converged with their meshes. A magnet's two spins are assumed to conduct apart, with no mixing and no scattering by magnons, so its resistivity can be far too low and its paths far too long."], "members": [{"member": "(0001), with the current along [11-20]"}, {"member": "(0001), with the current at right angles to [11-20]"}, {"member": "(10-10), with the current along [-12-10]"}, {"member": "(10-10), with the current at right angles to [-12-10]"}, {"member": "(11-20), with the current along [0001]"}, {"member": "(11-20), with the current at right angles to [0001]"}, {"member": "(10-11), with the current along [-12-10]"}, {"member": "(10-11), with the current at right angles to [-12-10]"}]}]}